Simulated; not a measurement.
{"formula": "NiIrSn2", "space_group": "P-3m1", "property": "Mössbauer parameters", "of": {"nucleus": "193Ir"}, "method": {"name": "r²SCAN", "program": "dft", "known_error": "These runs use's own PAW data, which differ from the ground state's."}, "notes": ["Spin–orbit coupling is left out, which can move the gradients at and beside Ir and Sn. In our tests it moved some heavy elements' by next to nothing, and Bi's in Bi₂Se₃ by over half."], "caution": "The crystal's structure or ground state is in some doubt; see the notes after the results.", "structure": {"cell": {"a": 3.993, "c": 5.304}, "sites": [["Ni", "1a", 0, 0, 0], ["Ir", "1b", 0, 0, 0.5], ["Sn", "2d", "1/3", "2/3", 0.2414]], "relaxed_in": "r²SCAN", "starting_structure": "a calculated one, made by putting other elements into a structure from the Materials Project or the Crystallography Open Database and relaxing it with the learned potential PET-OMat"}, "values": {"sites": {"Ir": {"isomer_shift_mm_per_s": 0.15, "quadrupole_splitting_mm_per_s": -4.41, "Vzz_1e21_V_per_m2": -28.6, "asymmetry": 0, "Vzz_axis": "along c (towards a neighbouring Ni)"}}}, "ground_state": {"method": "r²SCAN", "program": "dft", "energy_above_hull_meV_per_atom": 15, "magnetic_order": "none"}, "notes_on_the_results": {"notes": ["The parameters are for atoms at rest. Velocities are for the γ ray of 73 keV. The splitting has the sign of eQVzz, for the ground level's tabulated quadrupole moment Q of +751 mb (Stone, IAEA, INDC(NDS)-0833, 2021).", "By Löwdin's projections in the DFT code, Ir's d orbitals hold 8.25 electrons, and dxy + dx²−y² − (dxz + dyz)/2 − dz² is +0.13, with z along the axis of Vzz. These counts move charge from anions to cations, so they compare only between sites with like neighbours, and to about 0.03 electron. A positive imbalance makes Vzz more positive, but uneven p orbitals, which aren't counted, often outweigh it.", "The isomer shift is against Ir metal, from the density at the nucleus by a straight line that is fitted to the measured shifts of 7 sites. So few sites make the known error itself unsure, and five of them are complex ions, which we calculated in salts of our own choice.", "The remaining notes are on the crystal's structure and ground state.", "The crystal lies 15 meV per atom above another structure of this formula, one built by analogy with a form of NiIrGe₂, in space group Pnnm."]}, "run_times": {"this_property": ["r²SCAN single point with electric field gradients (4 atoms, 16,128 k-points): 2.2 min on 4 vCPUs (Intel Xeon).", "r²SCAN single point with electric field gradients on a coarser k-mesh as a check (4 atoms, 6,174 k-points): 30 s on 4 vCPUs (Intel Xeon).", "r²SCAN single point (4 atoms, 3,757 k-points): 34 s on 4 vCPUs (AMD EPYC).", "Together these used 13 vCPU-minutes."]}}